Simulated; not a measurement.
{"material": "monolayer PdSe₂ on Sc(0001)", "family": "contacts to monolayer semiconductors", "design": {"channel": "PdSe2", "contact": "Sc", "face": null}, "method": "r²SCAN+rVV10 with PAW at 420 eV and 0.1 eV of Gaussian smearing relaxes one sheet on a slab at least 6.5 Å thick, from a structure that the learned potential PET-MAD has chosen and relaxed. A metal's values are the mean of two thicknesses. The free sheet's band edges are HSE06's, with spin–orbit shifts from r²SCAN in VASP.", "check_against_measurements": {"summary": "Against published spectra of 18 monolayers on clean conductors (such as those of Bruix et al.), hole barriers were 0.20 eV off (root mean square, and 0.64 at worst), and the change from one channel to another 0.13 eV off, while three monolayer transistors' electron barriers (Xing et al. and Liu et al.) were 0.16 to 0.63 eV under the calculated ones. The change from one contact to another is much less sure: in those spectra it was 0.23 eV off, no better than predicting no change (0.20), and in devices, mostly of thicker flakes that were calculated as one sheet, it was 0.34 eV off against 0.42, a gain that rests on one laboratory's series, with only 5 of 14 large calculated changes measured at half their size or more. One more measured contact gave no result, as its relaxation didn't settle. A later comparison, with one spectrum each of MoSSe, WSSe, PtTe₂, phosphorene, arsenene and PbI₂ (such as that of Sakano et al.), was worse: their hole barriers were 0.38 eV off (0.73 for phosphorene), and a change of channel 0.41 eV, against 0.73 for predicting none. Beyond those, only the dichalcogenides of Mo and W, PtSe₂, InSe and GaSe were compared. The other properties, the metallic compounds and most of the other contacts weren't.", "properties": {"electron barrier": {"bar": "missed, with an error of 0.23 eV in a change of contact in spectra, against 0.20 for predicting no change, though it met the bar in devices and, over all the spectra, for a change of channel", "least_change_taken_as_resolved": "0.45 eV"}, "hole barrier": {"bar": "missed, with an error of 0.23 eV in a change of contact in spectra, against 0.20 for predicting no change, though it met the bar in devices and, over all the spectra, for a change of channel", "least_change_taken_as_resolved": "0.45 eV"}}, "failed": {"a barrier's change between two contacts, against spectra": "an error in a change of 0.23 eV, against a bar of 0.40 and 0.20 for predicting no change, though it beat that against devices"}}, "no_result": "The atoms were still rearranging after 53 steps of relaxation.", "run_times": ["starting structure from the learned potential PET-MAD, 2 runs (58 to 68 atoms): 62 to 69 s each on 16 vCPUs (AMD EPYC).", "r²SCAN+rVV10 relaxation in our DFT code, 5 runs (58 to 68 atoms): 1,110 to 5,483 s each on 16 vCPUs (AMD EPYC, Intel Xeon).", "r²SCAN+rVV10 single point in our DFT code (58 atoms): 152 s on 16 vCPUs (Intel Xeon).", "r²SCAN+rVV10 single points on the whole and its two parts in our DFT code (58 atoms): 494 s on 16 vCPUs (Intel Xeon)."]}